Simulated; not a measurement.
{"formula": "CsAg2BiS3", "space_group": "P2_1/c", "property": "refractive index and optical absorption", "method": {"name": "r²SCAN+rVV10 by independent particles, moved to HSE06's gap, without excitons, local fields, phonons or spin–orbit coupling", "program": "dft", "known_error": "In our tests on 54 crystals with direct gaps over 1.2 eV, it missed the refractive index measured below the gap by 3% on average, while Abbe numbers were about a quarter too high, and absorption near the edge was often only half the measured."}, "notes": ["If p, d or f levels of Bi form a band edge, spin–orbit coupling mixes them, which can brighten a weak or forbidden transition, though not one that parity forbids, and can shrink the spread between polarisations.", "The onsets share the error of HSE06's gap. In our tests on 56 compounds of Tl, Pb or Bi, HSE06 without spin–orbit coupling missed the measured gap by 0.5 eV on average, and was usually too wide.", "Coordinates of k are in the reciprocal axes of the conventional cell.", "The remaining notes are on the crystal's structure and ground state.", "r²SCAN+rVV10 puts Cu's and Ag's filled d levels too high, so such a compound's gap is typically 0.6 to 1.1 eV too narrow, and can close.", "With spin–orbit coupling a gap in r²SCAN+rVV10 is usually too narrow, so it needn't be nearer the real one than the gap without."], "caution": "Some of these results are doubtful; see the notes after them.", "structure": {"cell": {"a": 13.335, "b": 8.1, "c": 6.882, "beta": 99.57}, "sites": [["Cs", "4e", 0.1765, 0.1185, 0.318], ["Ag", "4e", 0.0861, 0.7468, 0.5308], ["Ag", "4e", 0.2646, 0.6419, 0.3505], ["Bi", "4e", 0.4972, 0.1296, 0.7538], ["S", "4e", 0.0866, 0.5443, 0.2771], ["S", "4e", 0.3759, 0.6378, 0.0482], ["S", "4e", 0.3783, 0.1243, 0.0446]], "relaxed_in": "r²SCAN+rVV10", "starting_structure": "a measured one from the Crystallography Open Database"}, "values": {"refractive_index_at_long_wavelengths": 2.78, "electronic_permittivity": 7.75, "refractive_index_at_589_nm": 3.2, "refractive_index_at_589_nm_by_polarisation": {"perpendicular to the bc plane": 3.04, "along c": 3.26, "along b": 3.29}, "birefringence_at_long_wavelengths": 0.121, "birefringence_at_589_nm": 0.25, "abbe_number": null, "onset_of_direct_absorption_at_1_per_μm_eV": 2.27, "onset_above_band_gap_eV": 0.53, "onset_of_direct_absorption_at_10_per_μm_eV": 2.7, "direct_absorption_at_589_nm_per_μm": 0.31, "efficiency_of_an_ideal_solar_cell_0.5_μm_thick_by_direct_absorption_percent": 13.8}, "ground_state": {"method": "r²SCAN+rVV10", "program": "dft", "energy_above_hull_meV_per_atom": 0, "magnetic_order": "none"}, "notes_on_the_results": {"notes": ["Every transition is moved up by 0.43 eV, which makes the least direct gap 1.82 eV, as in HSE06. The band gap in HSE06 is 1.74 eV, and without phonons nothing is absorbed between the two.", "The transition across r²SCAN+rVV10's least direct gap, at the zone-boundary point k = (0.5, 0, 0), is weak: its Kane energy 2|p|²/m is 0.01 eV, as a mean over polarisations. The first transition at that point whose mean Kane energy is 1 eV or more lies 0.81 eV higher.", "Direct absorption that is under 1 per μm, but can still matter in a thick piece, begins at the least direct gap of 1.82 eV.", "Some polarisation reaches 1 per μm at 2.20 eV, and at 2.41 eV all of them do, a spread of 0.20 eV. The first polarisation lies along b and the last nearly perpendicular to the ab plane, 90° apart.", "Up to 9 eV, the mean ε₂, smoothed by 0.1 eV, has a peak of 12 at 3.8 eV.", "Light of 589 nm lies above the direct gap, so the index there is the real part of a complex one, which we haven't tested and which can change fast with the wavelength. The mean index rises by 0.4388 from 656 to 486 nm, for an Abbe number of 5.0, which doesn't count, since the crystal absorbs at or near those wavelengths.", "Sunlight (AM1.5G) offers 21.3 mA/cm² above the band gap of 1.74 eV, of which a film 500 nm thick on a mirror, with no reflection at its front, absorbs 10.5 by direct transitions. With only the radiative loss of a perfect absorber with that gap, a film's efficiency would be 13.8%.", "Spin–orbit coupling, which is left out, narrows the least direct gap by 0.48 eV, and may move the onsets by as much. The absorption at 589 nm could then be much stronger. A solar cell's efficiency could be far from this one.", "The remaining notes are on the crystal's structure and ground state.", "The ground state's band edges weren't searched for again with spin–orbit coupling, so its gap with that may be too wide."]}, "run_times": {"this_property": ["HSE06 single point with band energies (28 atoms, 16 k-points, bands at 5 k-points): 56 s on 32 vCPUs (AMD EPYC).", "r²SCAN+rVV10 single point with independent-particle optics (28 atoms, 24 k-points, 292 bands, k·p interpolation between the k-points): 70 s on 16 vCPUs (AMD EPYC).", "r²SCAN+rVV10 single point with independent-particle optics (28 atoms, 24 k-points, 1 k-point for the optics, 42 empty bands): 35 s on 16 vCPUs (AMD EPYC).", "Together these used 58 vCPU-minutes."]}}